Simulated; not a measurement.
{"step": "Ti(N(CH3)2)2Cl2* → Ti(N(CH3)2)Cl2* + N(CH3)2*", "covered_by": "Si*, 24 in the cell, or 17.6 a nm²", "face": "C54-TiSi₂(111)", "about": "Part of a network of reactions for the thermal atomic layer deposition of TiSi2 on itself. The slab was cut from the crystal at rev-vdW-DF2's lattice (a = 4.805, b = 8.267, c = 8.541 Å), and is 6.9 Å thick, with its lowest 42% of atoms held and Si outermost. In rev-vdW-DF2 it had the lowest surface energy of 26 endings of 9 low-index faces that aren't polar, each in its smallest cell, at chemical potentials midway between those of the film's equilibria with its two neighbouring solids. In rev-vdW-DF2's tests of this slab with Cl, CO and an adatom, a finer k-mesh than the energies' moved an energy of adsorption by up to 0.01 eV (1.1%), a wider cell (where the site was the same) by 0.006 eV (0.5%), and more held layers by 0.04 eV (3.5%), where the percentages are of those energies' mean size. The film is taken to be this form of the crystal, though it may grow in another, or be amorphous.", "method": "Plane-wave PAW DFT in our DFT code. rev-vdW-DF2 made the structures and vibrations, from starts that learned potentials proposed, and r²SCAN+rVV10, optB88-vdW and RPBE are single points on those structures. optB88-vdW is close kin to rev-vdW-DF2, so their agreement shows little. RPBE has no dispersion, so it binds large fragments too weakly, to the slab and to each other. A star marks what is adsorbed. Energies are electronic, with no zero-point energy unless they say so. PET-MAD ran with D3 dispersion. The slab is Ti24Si48, with its lowest 30 atoms held, in a cell of 1.36 nm² by 27.5 Å, with a dipole correction. Its k-mesh is 2×2 shifted for structures and 3×3 for energies, which are extrapolated from a Gaussian smearing of 0.2 eV. Each energy had a search for lower electronic states. rev-vdW-DF2's also tested for a magnet, and the other methods have spin only where it found one. In a bond or a structure the slab's atoms are marked (s) and the layer's (l), and z is from the slab's highest atom under the layer alone. Atoms count as bonded within 1.22 times the sum of their covalent radii plus 0.1 Å, and hollows of different stacking aren't told apart. Wavenumbers are with the slab held still, so by the reduced mass the stretch of a bond to one of its atoms is too low, by up to about half where that atom is much the lighter. The layer is held still too, so the stretch of a heavy atom's bond to one of its light atoms can be several times too low. The layer serves as the surface. Its atoms stay near their places in the lowest arrangement found in which all touch the slab, and none of the slab's moves by over about 1.8 Å. Each energy is taken against that layer alone. Whatever the equation names is added to the whole layer. Whether such a layer would form, or last at a process's temperature, isn't tested here. Each reactant and product is at its lowest found, in a cell of its own with the whole layer. But Ti(N(CH3)2)2Cl2* was sought by landing the free molecule, so a lower form may lie behind a barrier. A path may pass through such a form, and the values still count from the given one.", "the_layer_alone_in_rev-vdW-DF2": {"copies_by_their_bonds": {"Si to 1 Si": 9, "Si to 2 Si and 1 Ti": 6, "Si to 4 Si and 2 Ti": 3, "Si to 3 Si and 2 Ti": 2, "Si to 2 Si": 1, "Si to 2 Si and 2 Ti": 1, "Si to 3 Si and 1 Ti": 1, "Si to 1 Si and 1 Ti": 1}, "contacts_of_bonding_length_between_copies": {"Si–Si": 41}, "it_rebuilds_the_face": "It moves atoms of the slab by up to about 1.1 Å."}, "search": "The learned potential PET-MAD began 18 scans and 40 guesses with the bonds half made, and refined the lowest. DFT tried 3 of its lowest paths, and a lower one may exist. Moves between sites are taken to be faster than the step.", "known_errors": ["Against 15 barriers of small molecules on Ru, Rh, Ir and NiAl, derived from measurements (three are those of functionals that match molecular beams, one of them RPBE), the mean absolute error was 0.41 eV (46% of the mean size) in rev-vdW-DF2, 0.50 (55%) in r²SCAN+rVV10, 0.35 (39%) in optB88-vdW and 0.16 (18%) in RPBE. On average rev-vdW-DF2 put the 7 from the gas 0.56 eV (77%) too low, the 5 splittings on the surface 0.29 eV (31%) too low and the 3 recombinations 0.28 eV (22%) too high. In rev-vdW-DF2, 29 differences between them of over 0.2 eV (0.87 on average) were 58% off, and 86% had the right sign. So rev-vdW-DF2 missed our pass mark (0.2 eV and 25%, with differences under 50% off and 85% right in sign). RPBE met it. Trends between faces are barely tested. No measured case had a halogen, a precursor or a large ligand, or was on Mo or a silicide.", "In all 26 whole reactions that were checked against tabulated enthalpies (of metal halides, carbonyls and RuO₄), all four methods put the way from the gaseous precursor to the film too far uphill, by a mean 1.6 to 1.9 eV a molecule (47% to 57% of the mean size). Their spread doesn't show this error, and how it's shared among the steps is unknown.", "That check is of clean faces. Among spectators only two values were checked, water's binding among O on Ru and CO's barrier to burning among O on Rh (with 0.44 of a layer, against the measured 0.5), and the mean absolute error was 0.18 eV (20% of the mean size) in rev-vdW-DF2, 0.33 (37%) in r²SCAN+rVV10, 0.18 (21%) in optB88-vdW and 0.27 (30%) in RPBE. These are too few for a pass.", "A lower arrangement may exist. A fragment that is no step's reactant has seldom had such a start.", "Of 161 random states and tops on covered faces, a search twice as long from another seed found one lower by over 0.1 eV for 29 (18%), by 1.12 eV at most, and only a higher one for 25. It found one for 1 of the 2 that had none.", "In 14 random cases with no spin in the narrower cells, VASP's r²SCAN+rVV10 gave the saddles' heights over their two ends within 0.008 eV of this program's on average (1.0% of their mean size), and 0.04 eV at worst."], "outcome": "The top is a saddle that was converged on DFT's forces, with a negative curvature along its mode. DFT relaxations from its two sides gave the structures before and after it. Those could stop at 0.05 eV/Å, so either may be a shelf and no true minimum. It's the highest point of a path of several stages, not all of which DFT followed. The reactants are still whole on both sides of this saddle, so it only changes how they're bound. A further search went on from there towards the products, and its top lies 0.24 eV lower in rev-vdW-DF2.", "top_above_the_reactants_eV": {"covered": {"rev-vdW-DF2": 0.05, "r²SCAN+rVV10": 0.2, "optB88-vdW": 0.09, "RPBE": 0.35, "range": "0.30 eV, 174% of their mean size (0.15 eV without RPBE)"}, "clean": {"rev-vdW-DF2": 0.32, "r²SCAN+rVV10": 0.32, "optB88-vdW": 0.33, "RPBE": 0.22}}, "top_above_the_free_molecule_eV": {"covered": {"rev-vdW-DF2": -0.74, "r²SCAN+rVV10": -0.62, "optB88-vdW": -0.9, "RPBE": 0.81, "range": "1.71 eV, 223% of their mean size (0.28 eV without RPBE)", "signs": "differ, but only by RPBE's"}, "clean": {"rev-vdW-DF2": -1.42, "r²SCAN+rVV10": -1.52, "optB88-vdW": -1.49, "RPBE": 0.39}}, "top_above_the_products_eV": {"covered": {"r²SCAN+rVV10": 1.86, "optB88-vdW": 1.76, "RPBE": 1.18}, "clean": {"rev-vdW-DF2": 0.35, "r²SCAN+rVV10": 0.34, "optB88-vdW": 0.29, "RPBE": 0.37}}, "reaction_energy_eV": {"clean": {"rev-vdW-DF2": -0.03, "r²SCAN+rVV10": -0.02, "optB88-vdW": 0.04, "RPBE": -0.15}}, "rise_of_the_top_from_the_clean_face_eV": {"rev-vdW-DF2": 0.67, "r²SCAN+rVV10": 0.9, "optB88-vdW": 0.6, "RPBE": 0.42, "range": "0.48 eV, 74% of their mean size (0.30 eV without RPBE)", "signs": "agree"}, "rates": {"about": "By transition-state theory, at kT/h over the highest in free energy of the top and the two sides, with no tunnelling, diffusion or count of equivalent paths. Where two fragments meet, a constant is per site, and is to be multiplied by both coverages. The adsorbate's atoms vibrate harmonically on a rigid slab, with imaginary modes and those under 50 cm⁻¹ raised to that, which understates the entropy of what is loosely bound. They leave out the layer's own vibrations and the entropy of its arrangements.", "°C": [200, 300, 400], "forward": {"rev-vdW-DF2_zero_point_change_to_the_top_eV": 0.01, "rev-vdW-DF2_prefactor_over_the_top_at_300_°C_per_s": "5.4e+11", "log10_rate_constant_per_s": {"rev-vdW-DF2": [11.1, 11.2, 11.3], "r²SCAN+rVV10": [9.5, 9.9, 10.2], "optB88-vdW": [10.7, 10.9, 11.0], "RPBE": [7.9, 8.6, 9.0], "range": [3.2, 2.6, 2.3], "range_without_RPBE": [1.6, 1.3, 1.1]}}, "backward": {"rev-vdW-DF2_zero_point_change_to_the_top_eV": -0.05, "rev-vdW-DF2_prefactor_over_the_top_at_300_°C_per_s": "2.4e+13", "log10_rate_constant_per_s": {"rev-vdW-DF2": [-3.1, -0.2, 1.9], "r²SCAN+rVV10": [-6.0, -2.6, -0.2], "optB88-vdW": [-4.9, -1.7, 0.6], "RPBE": [1.3, 3.4, 4.9], "range": [7.3, 6.0, 5.1], "range_without_RPBE": [2.9, 2.4, 2.1]}}, "from_the_gas": {"about": "Of an ideal gas that is trapped at every collision, and then either leaves or takes this step, on 15 sites a nm².", "collisions_per_site_and_s_at_10_Pa": [5600.0, 5100.0, 4700.0], "log10_chance_per_collision": {"rev-vdW-DF2": [0.0, -0.4, -1.0], "r²SCAN+rVV10": [-0.4, -1.2, -1.8], "optB88-vdW": [0.0, 0.0, -0.2], "RPBE": [-15.4, -13.7, -12.5], "range": [15.4, 13.7, 12.3], "range_without_RPBE": [0.4, 1.2, 1.6]}}}, "in_rev-vdW-DF2": {"apart": {"Ti(N(CH3)2)2Cl2*": "no bond to the slab", "Ti(N(CH3)2)Cl2*": "Ti to 4 Si; N to 1 Si", "N(CH3)2*": "N to 1 Si"}, "along_the_path": {"before": {"eV_against_the_top_on_the_structures_mesh": -0.02, "parting_Ti1–N15_Å": 1.89, "bonded": "no bond to the slab"}, "top": {"eV_against_the_top_on_the_structures_mesh": 0.0, "parting_Ti1–N15_Å": 1.94, "bonded": "no bond to the slab"}, "after": {"eV_against_the_top_on_the_structures_mesh": -0.32, "parting_Ti1–N15_Å": 2.2, "bonded": "Ti to 2 Si; N to 1 Si"}}, "at_the_top": {"bonds_to_the_slab_Å": "none, and the nearest contact is 2.67 Å", "own_bonds_Å": {"Ti1–N6": 1.87, "C2–N6": 1.46, "N6–C7": 1.46, "Ti1–N15": 1.94, "C11–N15": 1.46, "N15–C16": 1.47, "Ti1–Cl20": 2.24, "Ti1–Cl21": 2.24}, "bader_charge_e": -0.02, "bader_charges_e": {"Ti1": 1.92, "C2": 0.33, "N6": -1.1, "C7": 0.32, "C11": 0.3, "N15": -1.11, "C16": 0.29, "Cl20": -0.61, "Cl21": -0.58}, "work_function_eV": {"the_layer_alone": 4.54, "with_it": 4.38}, "wavenumbers_cm-1": "15 27 29 39 47 68 90 102 108 114 121 130 143 167 199 220 227 232 245 271 299 325 340 391 450 543 591 899 932 1026 1036 1045 1053 1093 1096 1117 1127 1214 1240 1380 1383 1401 1407 1410 1416 1424 1426 1429 1437 1443 1450 2872 2882 2886 2886 2927 2933 2941 2944 2984 2986 3004 3008"}}, "notes": ["Ti(N(CH3)2)2Cl2* is bound differently on the clean face (Ti to 2 Si and 1 Ti; N to 1 Si (×2)), so the two faces' values are of unlike states.", "Ti(N(CH3)2)2Cl2* is taken as it lands from the gas, with no full bond from its Ti to the slab. A form with one may be much lower, and may be the one in which it lands on another face.", "The two faces' tops are bound in unlike ways, so their difference includes a change of path.", "In RPBE the reactant lies above the free molecule at this structure, so barriers and rates from that state mean little there."], "doubts": ["Some of these results are doubtful; see the notes after them."], "notes_on_the_results": {"doubts": ["Ti(N(CH3)2)2Cl2* moves an atom of the slab or the layer by 1.09 Å, so it doesn't simply lie on the face as that was cut.", "Ti(N(CH3)2)Cl2* moves an atom of the slab or the layer by 1.11 Å, so it doesn't simply lie on the face as that was cut.", "N(CH3)2* moves an atom of the slab or the layer by 1.27 Å, so it doesn't simply lie on the face as that was cut.", "On a rigid slab the saddle has no imaginary mode, so its lowest one is left out of the rates.", "The top is taken against the reactant's rearranged layer too."]}, "run_times": ["a search for a fragment's layers with the learned potential PET-MAD (102 atoms): 2,171 s on 16 vCPUs (AMD EPYC).", "anneals by molecular dynamics, and relaxations with a learned potential, and not DFT (96 atoms): 147 s on one shared H100.", "relaxations with a learned potential, and not DFT (96 atoms): 1 s on one shared H100.", "rev-vdW-DF2 relaxation of a slab in our DFT code, 5 runs (96 atoms): 87 to 574 s each on 16 vCPUs (AMD EPYC, Intel Xeon).", "rev-vdW-DF2 single point on a slab in our DFT code, with a search for lower electronic states, 6 runs (96 to 117 atoms): 18 to 1,317 s each on 16 vCPUs (AMD EPYC, Intel Xeon).", "a search for a fragment's poses with the learned potential PET-MAD (117 atoms): 887 s on 16 vCPUs (AMD EPYC).", "a search for a step's saddles with the learned potential PET-MAD, 2 runs (117 atoms): 1,270 to 2,861 s each on 16 vCPUs (AMD EPYC, Intel Xeon).", "rev-vdW-DF2 search for a saddle and its ends in our DFT code, with the learned potential PET-MAD choosing the steps, 2 runs (117 atoms): 1,470 to 6,115 s each on 16 vCPUs (Intel Xeon).", "r²SCAN+rVV10 single point on a slab in our DFT code, with a search for lower electronic states, 3 runs (96 to 117 atoms): 156 to 233 s each on 16 vCPUs (AMD EPYC, Intel Xeon).", "optB88-vdW single point on a slab in our DFT code, with a search for lower electronic states, 3 runs (96 to 117 atoms): 45 to 98 s each on 16 vCPUs (AMD EPYC, Intel Xeon).", "RPBE single point on a slab in our DFT code, with a search for lower electronic states, 3 runs (96 to 117 atoms): 45 to 98 s each on 16 vCPUs (Intel Xeon).", "rev-vdW-DF2 force constants of an adsorbate by finite differences in our DFT code, 4 runs (117 atoms): 512 to 1,501 s each on 16 vCPUs (AMD EPYC, Intel Xeon)."]}